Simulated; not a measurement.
{"formula": "TiV3S8", "space_group": "P6_3mc", "property": "relaxed structure and formation energy", "method": {"name": "r²SCAN", "program": "dft", "known_error": "On magnetic metals in our tests, it missed measured formation enthalpies by 0.08 eV per atom and volumes by 2% on average. Its competing phases and elements may have used any of our builds. Put on one zero, their energies agreed within 0.13 meV per atom in nine of ten, but about one magnetic run in fifty ended in another state."}, "notes": ["DFT took every step of the relaxation. No distortion of lower symmetry was looked for, except any that an order of spins or orbitals brings, so the crystal may be unstable against one.", "The hull is built from a list of measured and predicted phases of these elements, in the same method. Most of those were relaxed by a learned potential and then loosely by DFT, which in a few left the potential's cell as it was.", "In our tests the cohesive energies of 22 transition metals missed by 0.4 eV per atom on average, and a compound carries its elements' errors in proportion.", "A label such as S1 counts that element's sites, in the structure's order.", "The formation energy is relative to ω-Ti (lower in r²SCAN than its usual form), bcc V and orthorhombic S₈.", "Our list of phases has no other structure of this formula, so none was compared.", "r²SCAN can give a metal moments that are too large, or that the real one lacks, and can choose the wrong order."], "caution": "Some of these results are doubtful; see the notes after them.", "structure": {"cell": {"a": 6.759, "c": 11.143}, "sites": [["Ti", "2b", "1/3", "2/3", 0], ["V", "6c", 0.1798, 0.8202, 0.2496], ["S", "2a", 0, 0, 0.1438], ["S", "2b", "1/3", "2/3", 0.3819], ["S", "6c", 0.1676, 0.8324, 0.8584], ["S", "6c", 0.5015, 0.4985, 0.6187]], "relaxed_in": "r²SCAN", "before_relaxation": {"source": "a calculated one from the Alexandria database", "space_group": "P6_3mc", "cell": {"a": 6.734, "c": 11.152}, "sites": [["Ti", "2b", "1/3", "2/3", 0], ["V", "6c", 0.1789, 0.8211, 0.2454], ["S", "2a", 0, 0, 0.1371], ["S", "2b", "1/3", "2/3", 0.3785], ["S", "6c", 0.1682, 0.8318, 0.8547], ["S", "6c", 0.499, 0.501, 0.6149]]}}, "values": {"formation_energy_eV_per_atom": -1.078, "energy_above_hull_meV_per_atom": 83, "cohesive_energy_eV_per_atom": 4.61, "band_gap_eV": 0.0, "states_at_fermi_level_per_eV_per_atom": 0.18, "unenhanced_sommerfeld_coefficient_mJ_per_K2_per_mol_of_atoms": 0.44, "density_g_per_cm3": 3.44, "volume_Å3_per_atom": 18.37, "magnetic_order": "ferromagnetic", "kind_of_order_is_decided_in_this_method": false, "net_moment_μB_per_formula_unit": 3.0, "dimensions_of_bonding": 3, "is_polar": true, "nearest_neighbours_Å": {"V–S": 2.32, "Ti–S": 2.34}, "neighbours": {"Ti": "6 S (3 at 2.34 and 3 at 2.50 Å) [TiS₆ octahedron, angles 84 to 92°]", "V": "6 S (1 at 2.32, 4 at 2.37 and 1 at 2.41 Å) and 2 V at 3.11 Å [VS₆ octahedron, angles 81 to 97°]", "S1": "3 V at 2.41 Å", "S2": "3 V at 2.32 Å", "S3": "2 V at 2.37 Å and 1 Ti at 2.50 Å", "S4": "1 Ti at 2.34 Å and 2 V at 2.37 Å"}, "shortest_distances_of_other_pairs_Å": {"Ti–V": 3.31}, "lowest_mixture_of_other_formulas": [{"formula": "V5S8", "space_group": "C2/m", "share_of_atoms": 0.542, "formation_energy_eV_per_atom": -1.2, "structure_is_from": "the Materials Project"}, {"formula": "TiS2", "space_group": "P-3m1", "share_of_atoms": 0.25, "formation_energy_eV_per_atom": -1.498, "structure_is_from": "the Materials Project"}, {"formula": "VS4", "space_group": "C2/c", "share_of_atoms": 0.208, "formation_energy_eV_per_atom": -0.657, "structure_is_from": "the Materials Project"}], "energy_above_that_mixture_meV_per_atom": 83, "lower_form_from_a_second_start": {"space_group": "P6_3mc", "cell": {"a": 6.754, "c": 11.203}, "sites": [["Ti", "2b", "1/3", "2/3", 0], ["V", "6c", 0.1524, 0.8476, 0.23], ["S", "2a", 0, 0, 0.0961], ["S", "2b", "1/3", "2/3", 0.3357], ["S", "6c", 0.1678, 0.8322, 0.8448], ["S", "6c", 0.5001, 0.4999, 0.6042]]}}, "notes_on_the_results": {"notes": ["The states at the Fermi level are averaged over about 0.1 eV. Its bands overlap so little that this average may be what gives it most of them, so they and the Sommerfeld coefficient are only rough.", "Through its 6 S, Ti shares edges with 3 V, and corners with 6 V. Through its 6 S, V shares edges with 1 Ti and 4 V, and corners with 2 Ti.", "Started from a learned potential's guess instead, DFT relaxes the crystal into another form, with space group P6_3mc and 18.44 Å³ per atom, which is 13 meV per atom lower, and which the energy above the hull doesn't count. That form is ferromagnetic, with moments of up to 1.04 μB within atomic spheres.", "Neighbours in that form: Ti has 6 S (3 at 2.27 and 3 at 2.60 Å) [TiS₆ octahedron, uneven bonds, angles 80 to 96°]. V has 6 S at 2.28 to 2.48 Å and 2 V at 3.09 Å [VS₆ octahedron, angles 83 to 97°]. S1 has 3 V at 2.33 Å. S2 has 3 V at 2.43 Å. S3 has 2 V at 2.28 Å (85° apart) and 1 Ti at 2.60 Å. S4 has 1 Ti at 2.27 Å and 2 V at 2.48 Å. The shortest Ti–V distance is 3.33 Å.", "The other values and the later notes are of the crystal, and not of that form.", "The magnetic order is undecided, since the lowest states are too close to rank with confidence.", "It has no gap, as the valence and conduction bands overlap, by at least 0.05 eV.", "Its bands, in r²SCAN, touch or overlap only slightly, and that functional can close a real gap."]}, "run_times": {"relaxation_and_ground_state": ["The learned potential PET-OMat, first guess at the structure, which DFT may not use (24 atoms): 7 s on 4 vCPUs (AMD EPYC).", "r²SCAN single point, 7 runs (24 atoms): from 20 s (48 k-points, light settings) to 52 s (32 k-points, spin-polarised) on 4 vCPUs (Intel Xeon), summing to 4.5 min.", "r²SCAN single point, 29 runs (spin-polarised): from 14 s to 2.9 min (both of those: 24 atoms, 108 k-points, light settings) on 16 vCPUs, summing to 23 min.", "r²SCAN relaxation, 4 runs (24 atoms, spin-polarised): from 12 s (48 k-points, 6 steps) to 72 s (144 k-points, 2 steps) on 16 vCPUs, summing to 2.4 min.", "r²SCAN single point, 3 runs (48 atoms, spin-polarised, light settings): from 9.3 min (24 k-points) to 17 min (72 k-points) on 16 vCPUs (Intel Xeon), summing to 42 min.", "r²SCAN single point (96 atoms, 36 k-points, spin-polarised, light settings): 27 min on 32 vCPUs (Intel Xeon).", "r²SCAN single point, with its SCF unconverged (96 atoms, 36 k-points, spin-polarised, light settings): 33 min on 16 vCPUs (AMD EPYC).", "r²SCAN single point with band energies, 4 runs (24 atoms, 384 k-points, spin-polarised): from 73 s (bands at 13 k-points) to 2.2 min (bands at 157 k-points) on 16 vCPUs (Intel Xeon), summing to 7.2 min.", "Together these used 43 vCPU-hours."]}}